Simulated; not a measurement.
{"formula": "C16H32Cl2Ga2N2O2", "space_group": "P-1", "property": "refractive index and optical absorption", "method": {"name": "r²SCAN+rVV10 by independent particles, moved to HSE06's gap, without excitons, local fields, phonons or spin–orbit coupling", "program": "dft", "known_error": "In our tests on three crystals of molecules or rare-gas atoms the refractive index was 6 to 9% too high, partly because their relaxed cells are denser than the measured ones."}, "notes": ["Local fields, which are strong in a molecule or a molecular ion, would lower the index most along its bonds, and can halve the birefringence, though they hardly changed a carbonate's.", "The onsets rest on HSE06's gap, which is too narrow in such crystals, and leave out excitons, which lower a real edge and so take back much of that error, or reverse it. In our two tests, that gap lay 0.3 and 0.4 eV above the measured edge of absorption.", "Coordinates of k are in the reciprocal axes of the conventional cell.", "The remaining notes are on the crystal's structure and ground state.", "In a crystal of molecules, the gap in r²SCAN+rVV10 was typically 35 to 45% narrower than by G₀W₀ in our tests."], "structure": {"cell": {"a": 6.752, "b": 7.148, "c": 11.464, "alpha": 81.4, "beta": 87.57, "gamma": 76.3}, "sites": [["N", "2i", 0.071, 0.2333, 0.439], ["H", "2i", 0.0595, 0.7699, 0.1214], ["H", "2i", 0.0849, 0.8617, 0.4103], ["H", "2i", 0.1374, 0.3417, 0.7211], ["H", "2i", 0.1448, 0.271, 0.0624], ["H", "2i", 0.1739, 0.0181, 0.5769], ["H", "2i", 0.2119, 0.2145, 0.4005], ["H", "2i", 0.1565, 0.839, 0.7532], ["H", "2i", 0.1539, 0.8657, 0.9034], ["H", "2i", 0.2602, 0.5906, 0.0698], ["H", "2i", 0.2778, 0.5609, 0.462], ["H", "2i", 0.3135, 0.7341, 0.1717], ["H", "2i", 0.3515, 0.2625, 0.9606], ["H", "2i", 0.2307, 0.6317, 0.8604], ["H", "2i", 0.2954, 0.0449, 0.0329], ["H", "2i", 0.3426, 0.7006, 0.5617], ["H", "2i", 0.3726, 0.4463, 0.6031], ["Ga", "2i", 0.4822, 0.1857, 0.1745], ["C", "2i", 0.0165, 0.4682, 0.6935], ["C", "2i", 0.0325, 0.0792, 0.528], ["C", "2i", 0.0652, 0.6076, 0.6036], ["C", "2i", 0.1688, 0.5122, 0.2464], ["C", "2i", 0.1997, 0.6616, 0.1462], ["C", "2i", 0.2999, 0.1929, 0.0441], ["C", "2i", 0.2768, 0.5768, 0.5554], ["C", "2i", 0.2371, 0.784, 0.8362], ["O", "2i", 0.3205, 0.3664, 0.2763], ["Cl", "2i", 0.4772, 0.9236, 0.316]], "relaxed_in": "r²SCAN+rVV10", "starting_structure": "a measured one from the Crystallography Open Database"}, "values": {"refractive_index_at_long_wavelengths": 1.67, "electronic_permittivity": 2.8, "refractive_index_at_589_nm": 1.71, "refractive_index_at_589_nm_by_polarisation": {"at 40° from c": 1.58, "at 44° from a": 1.69, "at 51° from c": 1.85}, "birefringence_at_long_wavelengths": 0.22, "birefringence_at_589_nm": 0.275, "abbe_number": 21, "onset_of_direct_absorption_at_1_per_μm_eV": 4.0, "onset_above_band_gap_eV": 0.11, "onset_of_direct_absorption_at_10_per_μm_eV": 4.0, "direct_absorption_at_589_nm_per_μm": 0, "efficiency_of_an_ideal_solar_cell_0.5_μm_thick_by_direct_absorption_percent": 0.0}, "ground_state": {"method": "r²SCAN+rVV10", "program": "dft", "energy_above_hull_meV_per_atom": 143, "magnetic_order": "none"}, "notes_on_the_results": {"notes": ["Every transition is moved up by 0.81 eV, which makes the least direct gap 4.00 eV, as in HSE06. The band gap in HSE06 is 3.89 eV, and without phonons nothing is absorbed between the two.", "The transition across r²SCAN+rVV10's least direct gap, at the zone-boundary point k = (0.5, 0.5, 0.5), is allowed: its Kane energy 2|p|²/m is 1.08 eV, as a mean over polarisations.", "Some polarisation reaches 1 per μm at 4.00 eV, and at 5.63 eV all of them do, a spread of 1.63 eV. The first polarisation lies at 53° from b and the last at 38° from a, 89° apart. In between, the strongest absorption falls back to 1.0 per μm, at 5.29 eV.", "Up to 11 eV, the mean ε₂, smoothed by 0.1 eV, has peaks of 2.8 at 4.1 eV, 0.24 at 5.7 eV, 1.0 at 6.3 eV and 2.0 at 8.8 eV.", "The remaining notes are on the crystal's structure and ground state.", "Its volume ends 7% smaller than in the measured structure from which it began. The calculation leaves out thermal and zero-point expansion."]}, "run_times": {"this_property": ["HSE06 single point with band energies (56 atoms, 12 k-points, bands at 6 k-points): 20 s on 16 vCPUs (AMD EPYC).", "r²SCAN+rVV10 single point with independent-particle optics (56 atoms, 32 k-points, 16-point k-mesh for the optics, 211 bands, k·p interpolation between the k-points): 47 s on 16 vCPUs (AMD EPYC).", "r²SCAN+rVV10 single point with independent-particle optics (56 atoms, 32 k-points, 1 k-point for the optics, 78 empty bands): 25 s on 16 vCPUs (AMD EPYC).", "Together these used 25 vCPU-minutes."]}}